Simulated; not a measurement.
{"formula": "Pu2H2IBr3", "space_group": "P3m1", "property": "band gap", "method": {"name": "HSE06, without phonons or spin–orbit coupling", "program": "dft", "known_error": "We have no test on such magnets, and in our tests on four magnetic dioxides of actinides HSE06 missed the measured gap by 0.3 eV on average."}, "notes": ["Whether the gap is direct is judged in the zone of the magnetic cell, which is twice as large as the crystal's primitive cell and folds its bands.", "Spin–orbit coupling, which is left out, splits the 5f bands of plutonium, and may change this gap markedly.", "HSE06 with spin–orbit coupling isn't set up here for magnets.", "The remaining notes are on the crystal's structure and ground state.", "A partly filled 5f shell has several states in r²SCAN, and a calculation can end in one that is up to 0.1 eV per atom above the lowest, with another gap and another ranking of the magnetic orders.", "r²SCAN puts the filled 5f levels of plutonium too high and the empty ones too low, so the real gap may be much wider than r²SCAN's, as it was by 1.5 to 2 eV in our tests of three dioxides. Spin–orbit coupling, which is left out, splits the 5f bands of plutonium, and may change the band gap markedly.", "r²SCAN+rVV10 can choose the wrong magnetic order, or give one to a crystal that really has none."], "caution": "The crystal's structure or ground state is in some doubt; see the notes after the results.", "structure": {"cell": {"a": 3.972, "c": 14.331}, "sites": [["Pu", "1a", 0, 0, 0], ["Pu", "1a", 0, 0, 0.4835], ["H", "1b", "1/3", "2/3", 0.485], ["H", "1c", "2/3", "1/3", 0.9971], ["I", "1b", "1/3", "2/3", 0.8472], ["Br", "1b", "1/3", "2/3", 0.1337], ["Br", "1c", "2/3", "1/3", 0.3493], ["Br", "1c", "2/3", "1/3", 0.618]], "relaxed_in": "r²SCAN+rVV10", "starting_structure": "a calculated one from the Open Quantum Materials Database"}, "values": {"band_gap_eV": 2.71, "gap_type": "indirect", "least_direct_gap_eV": 2.94, "band_gap_with_spin_orbit_eV": null}, "ground_state": {"method": "r²SCAN+rVV10", "program": "dft", "energy_above_hull_meV_per_atom": 3, "band_gap_eV": 0.47, "magnetic_order": "antiferromagnetic", "kind_of_order_is_decided_in_this_method": false}, "notes_on_the_results": {"notes": ["The remaining notes are on the crystal's structure and ground state.", "The ground state's moments on plutonium are the spins alone, without the orbital moments that spin–orbit coupling brings. The real moments on plutonium, and their order, may be quite different, or they may vanish.", "The magnetic order is undecided, since the lowest states are too close to rank with confidence.", "The gap depends on the order: in r²SCAN+rVV10 and on the same k-points, another state, with a net moment of 5.0 μB per formula unit, has a gap that is 0.18 eV narrower.", "In its magnetic order, a distortion shifts atoms by up to 0.02 Å, which is averaged out in the structure that is given."]}, "run_times": {"this_property": ["HSE06 single point with band energies, 2 runs (16 atoms, 30 k-points, bands at 7 k-points, spin-polarised): 12 to 53 min each on 16 vCPUs (AMD EPYC).", "PBEsol+U single point, 2 runs (16 atoms, 8 k-points, spin-polarised): 74 s to 3.4 min each on 4 vCPUs (Intel Xeon).", "PBEsol+U search for the lowest filling of the orbitals (16 atoms, 8 k-points, spin-polarised, light settings): 13 min on 4 vCPUs (Intel Xeon).", "Together these used 18 vCPU-hours."]}}